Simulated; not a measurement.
{"formula": "NbOBr2", "space_group": "C2", "property": "relaxed structure and formation energy", "method": {"name": "r²SCAN+rVV10", "program": "dft", "known_error": "On layered crystals in our tests, it missed measured formation enthalpies by 0.08 eV per atom and volumes by 1.9% on average. Its competing phases and elements may have used one too. Put on one zero, their energies agreed within 0.13 meV per atom in nine of ten, but about one magnetic run in fifty ended in another state."}, "notes": ["A learned potential took the relaxation's first steps, and DFT finished it. No distortion of lower symmetry was looked for, except any that an order of spins or orbitals brings, so the crystal may be unstable against one.", "The hull is built from a list of measured and predicted phases of these elements, in the same method. Most of those were relaxed by a learned potential and then loosely by DFT, which in a few left the potential's cell as it was.", "In our tests the cohesive energies of 22 transition metals missed by 0.4 eV per atom on average, and a compound carries its elements' errors in proportion.", "A label such as Br1 counts that element's sites, in the structure's order.", "The formation energy is relative to bcc Nb, O₂ molecules and solid Br₂."], "caution": "Some of these results are doubtful; see the notes after them.", "structure": {"cell": {"a": 13.946, "b": 3.874, "c": 7.015, "beta": 105.41}, "sites": [["Nb", "4c", 0.0004, 0, 0.2858], ["O", "4c", 0.001, 0.5308, 0.2789], ["Br", "4c", 0.1323, 0.0418, 0.0688], ["Br", "4c", 0.1557, 0.0362, 0.584]], "relaxed_in": "r²SCAN+rVV10", "before_relaxation": {"source": "a calculated one from the Materials Project", "space_group": "C2", "cell": {"a": 14.41, "b": 3.922, "c": 7.061, "beta": 105.16}, "sites": [["Nb", "4c", 0.0001, 0, 0.2859], ["O", "4c", 0.0004, 0.5314, 0.2797], ["Br", "4c", 0.1277, 0.0422, 0.0676], ["Br", "4c", 0.1513, 0.0373, 0.5818]]}}, "values": {"formation_energy_eV_per_atom": -1.778, "energy_above_hull_meV_per_atom": 0, "cohesive_energy_eV_per_atom": 4.92, "band_gap_eV": 1.07, "gap_is_direct": false, "least_direct_gap_eV": 1.24, "density_g_per_cm3": 4.89, "volume_Å3_per_atom": 22.83, "magnetic_order": "none", "dimensions_of_bonding": 2, "is_polar": true, "nearest_neighbours_Å": {"Nb–O": 1.82, "Nb–Br": 2.58}, "neighbours": {"Nb": "2 O at 1.82 and 2.06 Å (177° apart), 4 Br (2 at 2.58, 1 at 2.68 and 1 at 2.69 Å) and 1 Nb at 3.01 Å [NbO₂Br₄ octahedron, uneven bonds, angles 83 to 108°]", "O": "2 Nb at 1.82 and 2.06 Å (177° apart)", "Br1": "2 Nb at 2.68 and 2.69 Å (97° apart)", "Br2": "2 Nb at 2.58 Å (71° apart)"}, "lowest_mixture_of_other_formulas": [{"formula": "NbO2Br", "space_group": "Pnma", "share_of_atoms": 0.429, "formation_energy_eV_per_atom": -2.374, "structure_is_by_analogy": true}, {"formula": "Nb3Br8", "space_group": "R-3m", "share_of_atoms": 0.393, "formation_energy_eV_per_atom": -1.123, "structure_is_from": "the Materials Project"}, {"formula": "NbOBr3", "space_group": "P-42_1m", "share_of_atoms": 0.179, "formation_energy_eV_per_atom": -1.568, "structure_is_from": "the Materials Project"}], "energy_above_that_mixture_meV_per_atom": -40}, "notes_on_the_results": {"notes": ["Through its 2 O and 4 Br, Nb shares edges with 2 Nb, and corners with 2 Nb (Nb–O–Nb 177°).", "The strongest bonds, judged by their lengths, form layers, and the shortest contact between those is Br–Br at 3.70 Å.", "Learned potentials relaxed some other structures of this formula and put them higher, and DFT didn't calculate them. The nearest is in space group Immm, and is estimated to lie about 70 meV per atom higher.", "The relaxed crystal is itself among the listed phases, one from the Materials Project, and the Materials Project or the COD lists a sample in its space group.", "No lower state came from starting with parallel or opposed spins.", "The band gap is indirect, from a point near k = (1, 0.33, 0) to the zone-boundary point k = (1, 0, −0.5). The least direct gap lies at the zone-boundary point k = (1, 0, −0.5). Here k is in the reciprocal axes of the conventional cell.", "At its size, the gap in r²SCAN+rVV10 is typically 20 to 40% too narrow, by our tests, and can be under half the real one."]}, "run_times": {"relaxation_and_ground_state": ["r²SCAN+rVV10 single point, 3 runs (8 atoms): from 6 s (36 k-points, light settings) to 13 s (36 k-points, spin-polarised, light settings) on 4 vCPUs (AMD EPYC), summing to 31 s.", "r²SCAN+rVV10 relaxation, 2 runs (8 atoms): 8 s (240 k-points, 2 steps) and 10 s (60 k-points, 8 steps) on 16 vCPUs (AMD EPYC).", "r²SCAN+rVV10 relaxation (8 atoms, 60 k-points, 4 steps): 13 s on 4 vCPUs (AMD EPYC).", "r²SCAN+rVV10 single point with band energies (8 atoms, 60 k-points, bands at 88 k-points): 7 s on 16 vCPUs (AMD EPYC).", "r²SCAN+rVV10 single point with band energies (8 atoms, 60 k-points, bands at 27 k-points): 11 s on 4 vCPUs (AMD EPYC).", "Together these used 10 vCPU-minutes."]}}